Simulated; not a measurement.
{"formula": "Cu7Mn11O24", "space_group": "C2/m", "property": "relaxed structure and formation energy", "method": {"name": "r²SCAN+U (U = 1.7 eV on Mn)", "program": "dft", "known_error": "On oxides and halides with a U in our tests, it missed measured formation enthalpies by 0.03 eV per atom and volumes by 1% on average. Its competing phases and elements may have used any of our builds. Put on one zero, their energies agreed within 0.13 meV per atom in nine of ten, but about one magnetic run in fifty ended in another state."}, "notes": ["A learned potential took the relaxation's first steps, and DFT finished it. No distortion of lower symmetry was looked for, except any that an order of spins or orbitals brings, so the crystal may be unstable against one.", "The hull is built from a list of measured and predicted phases of these elements, in the same method. Most of those were relaxed by a learned potential and then loosely by DFT, which in a few left the potential's cell as it was.", "The energies of the metals with a U, and of O₂, F₂ and Cl₂, each have a shift that is fitted to measured formation enthalpies.", "The states at the Fermi level are averaged over about 0.1 eV.", "A label such as Cu1 counts that element's sites, in the structure's order.", "The formation energy is relative to fcc Cu, Mn's fitted energy and O₂'s fitted energy.", "r²SCAN binds monovalent Cu in oxides too weakly against divalent Cu and the metal, by about 0.1 eV for each Cu atom in our test against measurement. So it makes Cu₂O unstable against CuO and Cu, though the real one is stable.", "r²SCAN+U can choose the wrong magnetic order, or give one to a crystal that really has none."], "caution": "Some of these results are doubtful; see the notes after them.", "values": {"formation_energy_eV_per_atom": -1.584, "energy_above_hull_meV_per_atom": 30, "band_gap_eV": 0.0, "states_at_fermi_level_per_eV_per_atom": 0.2, "unenhanced_sommerfeld_coefficient_mJ_per_K2_per_mol_of_atoms": 0.47, "density_g_per_cm3": 5.45, "volume_Å3_per_atom": 10.4, "magnetic_order": "ferrimagnetic", "kind_of_order_is_decided_in_this_method": false, "net_moment_μB_per_formula_unit": 36.0, "dimensions_of_bonding": 3, "is_polar": false, "nearest_neighbours_Å": {"Mn–O": 1.91, "Cu–O": 1.96}, "neighbours": {"Cu1": "6 O (2 at 2.00 and 4 at 2.11 Å) [CuO₆ octahedron, angles 80 to 100°]", "Cu2 and Cu3": "4 O at 1.96 to 2.01 Å [CuO₄ tetrahedron, angles 103 to 116°]", "Mn1 and Mn3": "6 O at 1.92 to 1.96 Å [MnO₆ octahedron, angles 84 to 96°]", "Mn2 and Mn4": "6 O at 1.94 to 2.15 Å [MnO₆ octahedron, uneven bonds, angles 80 to 100°]", "Mn5": "6 O at 1.91 to 2.01 Å [MnO₆ octahedron, angles 83 to 97°]", "O1, O3, O5 and O6": "3 Mn at 1.93 to 2.09 Å and 1 Cu at 1.98 to 2.01 Å", "O2 and O4": "2 Cu at 1.96 to 2.11 Å and 2 Mn at 1.91 to 1.98 Å", "O7": "3 Mn (1 at 1.92, 1 at 1.96 and 1 at 2.15 Å) and 1 Cu at 1.99 Å"}, "shortest_distances_of_other_pairs_Å": {"Mn–Mn": 2.89, "Cu–Mn": 2.96, "Cu–Cu": 3.32}, "lowest_mixture_of_other_formulas": [{"formula": "Mn2O3", "space_group": "Pbca", "share_of_atoms": 0.536, "formation_energy_eV_per_atom": -2.018, "structure_is_from": "the Materials Project"}, {"formula": "CuO", "space_group": "C2/c", "share_of_atoms": 0.309, "formation_energy_eV_per_atom": -0.845, "structure_is_from": "the Materials Project"}, {"formula": "CuMn4O8", "space_group": "Pmn2_1", "share_of_atoms": 0.155, "formation_energy_eV_per_atom": -1.756, "structure_is_from": "our own calculations"}], "energy_above_that_mixture_meV_per_atom": 30}, "structure": {"cell": {"a": 10.102, "b": 17.916, "c": 5.996, "beta": 126.38}, "sites": [["Cu", "2a", 0, 0, 0], ["Cu", "4i", 0.3688, 0, 0.606], ["Cu", "8j", 0.1234, 0.1655, 0.3639], ["Mn", "2c", 0, 0, 0.5], ["Mn", "4e", 0.25, 0.25, 0], ["Mn", "4g", 0, 0.3355, 0], ["Mn", "4h", 0, 0.3346, 0.5], ["Mn", "8j", 0.2495, 0.0825, 0.9889], ["O", "4i", 0.2371, 0, 0.753], ["O", "4i", 0.2441, 0, 0.2023], ["O", "8j", 0.013, 0.4097, 0.7774], ["O", "8j", 0.0148, 0.0756, 0.7454], ["O", "8j", 0.0114, 0.2593, 0.7783], ["O", "8j", 0.2373, 0.3352, 0.77], ["O", "8j", 0.236, 0.3394, 0.2248]], "relaxed_in": "r²SCAN+U (U = 1.7 eV on Mn)", "before_relaxation": {"source": "a calculated one from the Materials Project", "space_group": "C2/m", "cell": {"a": 10.278, "b": 18.158, "c": 6.073, "beta": 126.06}, "sites": [["Cu", "2a", 0, 0, 0], ["Cu", "4i", 0.3718, 0, 0.6157], ["Cu", "8j", 0.1248, 0.1657, 0.3747], ["Mn", "2c", 0, 0, 0.5], ["Mn", "4e", 0.25, 0.25, 0], ["Mn", "4g", 0, 0.3343, 0], ["Mn", "4h", 0, 0.3336, 0.5], ["Mn", "8j", 0.2492, 0.0828, 0.9973], ["O", "4i", 0.2379, 0, 0.7557], ["O", "4i", 0.2449, 0, 0.2129], ["O", "8j", 0.0122, 0.4099, 0.7681], ["O", "8j", 0.0128, 0.0761, 0.7516], ["O", "8j", 0.0126, 0.2569, 0.7702], ["O", "8j", 0.2369, 0.3341, 0.759], ["O", "8j", 0.2383, 0.3357, 0.218]]}}, "notes_on_the_results": {"notes": ["Through its 6 O, Cu1 shares edges with 6 Mn, and corners with 6 Cu (Cu–O–Cu 114 to 115°). Through their 4 O, Cu2 and Cu3 each share corners with 1 Cu (Cu–O–Cu 114 to 115°) and 11 Mn. Through its 6 O, Mn1 shares edges with 2 Cu and 4 Mn, and corners with 6 Cu. Through their 6 O, Mn2 to Mn4 each share edges with 6 Mn, and corners with 6 Cu. Through its 6 O, Mn5 shares edges with 1 Cu and 5 Mn, and corners with 6 Cu.", "No other structure of this formula was found to lie lower.", "Occupations of the d shells' natural orbitals, out of 1 for each spin, with U = 1.7 eV on Mn: Mn1, majority 0.99 × 3, 0.60, 0.57 and minority 0.28, 0.27, 0.11, 0.10, 0.09; Mn2, majority 1.00, 0.99 × 2, 0.97, 0.55 and minority 0.22, 0.16, 0.07, 0.06, 0.05; Mn3, majority 0.99 × 3, 0.60, 0.57 and minority 0.29, 0.27, 0.11, 0.10, 0.09; Mn4, majority 1.00 × 2, 0.99, 0.97, 0.57 and minority 0.21, 0.15, 0.07, 0.06, 0.04. Other sites are left out.", "The electrons with a U may settle in several states, and this is the lowest that a search found in this cell.", "The crystal comes out as a metal with its U, which suits insulators: a U favours moments, and an order of charges or orbitals that would open a gap can be missed."]}, "run_times": {"relaxation_and_ground_state": ["The learned potential PET-OMat, first guess at the structure, which DFT may not use (42 atoms): 7 s on 4 vCPUs (AMD EPYC).", "r²SCAN+U single point, 18 runs (42 atoms, spin-polarised): from 93 s (24 k-points) to 4.8 min (64 k-points, light settings) on 16 vCPUs (Intel Xeon), summing to 52 min.", "r²SCAN+U search for the lowest filling of the orbitals, 2 runs (42 atoms, 9 k-points, spin-polarised, light settings): 93 to 97 s each on 4 vCPUs (Intel Xeon).", "r²SCAN+U single point, 87 runs (spin-polarised): from 12 s (42 atoms, 16 k-points, light settings) to 4.3 min (42 atoms, 64 k-points, light settings) on 16 vCPUs (Intel Xeon), summing to 99 min.", "r²SCAN+U relaxation, 3 runs (42 atoms, 105 k-points, spin-polarised): from 1.9 min to 4.7 min (both of those: 7 steps) on 16 vCPUs (Intel Xeon), summing to 9.7 min.", "r²SCAN+U single point with band energies, 2 runs (42 atoms, 192 k-points, spin-polarised): 1.9 min (bands at 10 k-points) and 3.7 min (bands at 173 k-points) on 16 vCPUs (Intel Xeon).", "Together these used 45 vCPU-hours."]}}